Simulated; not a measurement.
{"formula": "Ba2Pd4InGe", "space_group": "P-3m1", "property": "plasma frequency and Fermi velocity", "method": {"name": "r²SCAN", "program": "The DFT code and BoltzTraP2 26.3.1", "known_error": "In our tests on 28 metals, its plasma frequencies missed the measured ones by 13% in the median and were mostly too high, most of all in the magnets Fe and FeSn, at 1.7 and 2.6 times the measured."}, "notes": ["BoltzTraP2 interpolated the bands from 6341 irreducible k-points. The sums over the Fermi surface are at 300 K, without spin–orbit coupling. The plasma frequency is Drude's, unscreened. All electrons are taken to have one mean free path λ, which isn't calculated. Correlations that make electrons heavier are left out."], "values": {"plasma_frequency_eV": 4.75, "rms_fermi_velocity_1e5_m_per_s": 6.43, "resistivity_times_mean_free_path_1e-16_ohm_m2": 15.4, "lowest_plasma_frequency_eV": 1.02, "highest_plasma_frequency_eV": 5.77, "resistivity_times_mean_free_path_along_best_axis_1e-16_ohm_m2": 10.5, "resistivity_times_mean_free_path_along_worst_axis_1e-16_ohm_m2": 188}, "structure": {"cell": {"a": 4.528, "c": 11.186}, "sites": [["Ba", "2d", "1/3", "2/3", 0.255], ["Pd", "2d", "1/3", "2/3", 0.5396], ["Pd", "2d", "1/3", "2/3", 0.9515], ["In", "1a", 0, 0, 0], ["Ge", "1b", 0, 0, 0.5]], "relaxed_in": "r²SCAN", "starting_structure": "a calculated one from the Open Quantum Materials Database"}, "ground_state": {"method": "r²SCAN", "program": "dft", "energy_above_hull_meV_per_atom": 63, "magnetic_order": "none"}, "notes_on_the_results": {"notes": ["The plasma frequency is 5.77 eV in the ab plane and 1.02 along c, with a root mean square of 4.75. On their own k-mesh, these sums have 0.52 states per eV and atom at the Fermi level.", "The resistivity times λ is 10.5 × 10⁻¹⁶ Ω m² in the ab plane and 188 along c, with a harmonic mean of 15.4."]}, "run_times": {"this_property": ["r²SCAN single point with band energies (8 atoms, 243 k-points, bands at 54 k-points): 17 s on 4 vCPUs (AMD EPYC).", "r²SCAN single point with band energies, 15 runs (8 atoms, 243 k-points): from 10 s (bands at 119 k-points) to 31 s (bands at 1,268 k-points) on 16 vCPUs (AMD EPYC), summing to 5.1 min.", "BoltzTraP2, band interpolation and Boltzmann transport, 5 runs (8 atoms, 5 bands): from 5 s (54 irreducible k-points) to 28 s (2,234 irreducible k-points) on 4 vCPUs (Intel Xeon), summing to 53 s.", "BoltzTraP2, band interpolation and Boltzmann transport (8 atoms, 5 bands, 6,341 irreducible k-points): 3.4 min on 32 vCPUs (AMD EPYC).", "Together these used 3.3 vCPU-hours."]}}